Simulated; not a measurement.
{"formula": "Li2MnPoO6", "space_group": "Pnn2", "property": "relaxed structure and formation energy", "method": {"name": "r²SCAN", "program": "our DFT code", "known_error": "On oxides and halides in our tests, it missed measured formation enthalpies by 0.07 eV per atom and volumes by 1% on average."}, "notes": ["DFT took every step of the relaxation. No distortion of lower symmetry was looked for, except any that an order of spins or orbitals brings, so the crystal may be unstable against one.", "The values with spin–orbit coupling rest on a further run, with no atom moved and the spins started along c. All the others leave it out. In our tests on six compounds, our DFT code and VASP differed by 0.01 eV per atom on average in the coupling's effect on the formation energy.", "The hull is built from a list of measured and predicted phases of these elements, in the same method. Most of those were relaxed by a learned potential and then loosely by DFT, which in a few left the potential's cell as it was.", "In our tests the cohesive energies of 22 transition metals missed by 0.4 eV per atom on average, and a compound carries its elements' errors in proportion.", "Without spin–orbit coupling, which lowers free atoms of Tl, Pb, Bi and Po, the cohesive energy is too high.", "The density takes Po's mass number as 209.", "A label such as Li1 counts that element's sites, in the structure's order.", "Our list of phases has no other structure of this formula, so none was compared.", "Nearly all the compounds of Po from which the hull is built are copies of like elements' compounds, so a missing competing phase is likelier than usual.", "Polonium has no stable isotope, so this crystal is radioactive.", "Its gap is called direct or indirect in the zone of the magnetic cell, which is twice as large as the crystal's primitive cell and folds its bands.", "r²SCAN can choose the wrong magnetic order, or give one to a crystal that really has none."], "caution": "Some of these results are doubtful; see the notes after them.", "values": {"formation_energy_eV_per_atom": -1.586, "energy_above_hull_meV_per_atom": 97, "cohesive_energy_eV_per_atom": 4.15, "band_gap_eV": 1.66, "gap_is_direct": false, "least_direct_gap_eV": 1.72, "density_g_per_cm3": 5.88, "volume_Å3_per_atom": 10.56, "magnetic_order": "antiferromagnetic", "kind_of_order_is_decided_in_this_method": true, "net_moment_μB_per_formula_unit": 0.0, "formation_energy_with_spin_orbit_eV_per_atom": -1.514, "band_gap_with_spin_orbit_eV": 1.68, "dimensions_of_bonding": 3, "is_polar": true, "nearest_neighbours_Å": {"Mn–O": 1.87, "Li–O": 1.94, "Po–O": 2.04}, "neighbours": {"Li1": "6 O (2 at 1.94, 2 at 2.21 and 2 at 2.39 Å, the nearest two 128° apart) [LiO₆ octahedron, uneven bonds, angles 66 to 128°]", "Li2": "6 O (2 at 1.94, 2 at 2.13 and 2 at 2.30 Å) [LiO₆ octahedron, uneven bonds, angles 73 to 115°]", "Mn": "6 O (2 at 1.87 and 4 at 1.91 Å) [MnO₆ octahedron, angles 85 to 96°]", "Po": "6 O (4 at 2.04 and 2 at 2.09 Å) [PoO₆ octahedron, angles 76 to 99°]", "O1 and O2": "1 Mn at 1.87 to 1.91 Å, 2 Li (1 at 1.94 and 1 at 2.30 to 2.39 Å) and 1 Po at 2.04 to 2.09 Å", "O3": "1 Mn at 1.91 Å, 1 Po at 2.04 Å and 2 Li at 2.13 and 2.21 Å"}, "shortest_distances_of_other_pairs_Å": {"Li–Li": 2.63, "Mn–Po": 3.02, "Li–Mn": 3.12, "Li–Po": 3.13}, "lowest_mixture_of_other_formulas": [{"formula": "Li2MnO3", "space_group": "C2/m", "share_of_atoms": 0.6, "formation_energy_eV_per_atom": -2.255, "structure_is_from": "the Materials Project"}, {"formula": "PoO2", "space_group": "Pbca", "share_of_atoms": 0.3, "formation_energy_eV_per_atom": -1.09, "structure_is_by_analogy": true}, {"formula": "O2", "space_group": "C2/m", "share_of_atoms": 0.1, "formation_energy_eV_per_atom": -0.028, "structure_is_from": "the Materials Project"}], "energy_above_that_mixture_meV_per_atom": 97}, "structure": {"cell": {"a": 4.888, "b": 5.126, "c": 8.425}, "sites": [["Li", "2a", 0, 0, 0], ["Li", "2b", 0, 0.5, 0.3851], ["Mn", "2a", 0, 0, 0.5958], ["Po", "2b", 0, 0.5, 0.7858], ["O", "4c", 0.2044, 0.3092, 0.6015], ["O", "4c", 0.2081, 0.8424, 0.7619], ["O", "4c", 0.2347, 0.8358, 0.4437]], "relaxed_in": "r²SCAN", "before_relaxation": {"source": "a guess, made by putting other elements into another crystal's structure, with its cell estimated from like compounds, by learned potentials and a fit to DFT's volumes", "space_group": "Pnn2", "cell": {"a": 4.865, "b": 5.145, "c": 8.414}, "sites": [["Li", "2a", 0, 0, 0], ["Li", "2b", 0, 0.5, 0.3867], ["Mn", "2a", 0, 0, 0.5984], ["Po", "2b", 0, 0.5, 0.7865], ["O", "4c", 0.2026, 0.3209, 0.6116], ["O", "4c", 0.2058, 0.8274, 0.769], ["O", "4c", 0.2497, 0.845, 0.4422]]}}, "notes_on_the_results": {"notes": ["Through its 6 O, Li1 shares faces with 2 Li, edges with 1 Mn and 2 Po, and corners with 4 Mn and 2 Po. Through its 6 O, Li2 shares faces with 2 Li, edges with 2 Mn and 1 Po, and corners with 2 Mn and 4 Po. Through its 6 O, Mn shares edges with 3 Li and 2 Po, and corners with 6 Li and 2 Po. Through its 6 O, Po shares edges with 3 Li and 2 Mn, and corners with 6 Li and 2 Mn.", "The formation energy is relative to bcc Li, antiferromagnetic δ-Mn (lower in r²SCAN than its usual form), simple cubic Po and O₂ molecules.", "The PoO₂ in the mixture lies 73 meV per atom below a measured form, which is in space group Fm-3m (COD 1534201).", "The relaxed crystal is itself among the listed phases, one built by analogy with a form of Li₂MnTeO₆.", "Without a U, the gap in r²SCAN of a compound with moments on an open d shell can be several times too narrow."]}, "run_times": {"relaxation_and_ground_state": ["Our DFT code, r²SCAN single point, 9 runs: from 28 s (20 atoms, 36 k-points, light settings) to 60 s (20 atoms, 48 k-points, spin-polarised) on 4 vCPUs (Intel Xeon), summing to 7.1 min.", "Our DFT code, r²SCAN single point, 7 runs (spin-polarised): from 6 s (40 atoms, 16 k-points, light settings) to 84 s (40 atoms, 96 k-points) on 16 vCPUs, summing to 3.9 min.", "Our DFT code, r²SCAN relaxation (20 atoms, 48 k-points, spin-polarised, 14 steps): 3.2 min on 16 vCPUs (Intel Xeon).", "Our DFT code, r²SCAN single point with band energies, 4 runs (40 atoms, spin-polarised): from 20 s (16 k-points, bands at 11 k-points) to 2.5 min (96 k-points, bands at 15 k-points) on 16 vCPUs, summing to 7.4 min.", "Our DFT code, r²SCAN+SOC single point with band energies (40 atoms, 16 k-points, bands at 11 k-points): 2.0 min on 16 vCPUs (AMD EPYC).", "Together these used 4.9 vCPU-hours."]}}